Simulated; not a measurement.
{"formula": "K2B10O14(OH)4·H2O", "space_group": "P-1", "property": "relaxed structure and formation energy", "method": {"name": "r²SCAN", "program": "dft", "known_error": "On oxides and halides in our tests, it missed measured formation enthalpies by 0.07 eV per atom and volumes by 1% on average. Its competing phases and elements may have used any of our builds. Put on one zero, their energies agreed within 0.13 meV per atom in nine of ten, but about one magnetic run in fifty ended in another state."}, "notes": ["A learned potential took the relaxation's first steps, and DFT finished it. No distortion of lower symmetry was looked for, except any that an order of spins or orbitals brings, so the crystal may be unstable against one.", "The hull is built from a list of measured and predicted phases of these elements, in the same method. Most of those were relaxed by a learned potential and then loosely by DFT, which in a few left the potential's cell as it was.", "A label such as K1 counts that element's sites, in the structure's order.", "The formation energy is relative to bcc K, H₂ molecules, α-rhombohedral B and O₂ molecules.", "Our list of phases has no other structure of this formula, so none was compared.", "The gap in r²SCAN is typically 20 to 30% too narrow, by our tests."], "structure": {"cell": {"a": 7.57, "b": 9.22, "c": 11.737, "alpha": 99, "beta": 106.55, "gamma": 91.22}, "sites": [["K", "2i", 0.021, 0.4549, 0.2412], ["K", "2i", 0.4331, 0.247, 0.7121], ["H", "2i", 0.056, 0.8058, 0.6046], ["H", "2i", 0.082, 0.9335, 0.788], ["H", "2i", 0.127, 0.3826, 0.4948], ["H", "2i", 0.2245, 0.8131, 0.788], ["H", "2i", 0.2426, 0.1135, 0.1355], ["H", "2i", 0.3607, 0.919, 0.0345], ["B", "2i", 0.0755, 0.8333, 0.4407], ["B", "2i", 0.0846, 0.1464, 0.9744], ["B", "2i", 0.0953, 0.8326, 0.2349], ["B", "2i", 0.1285, 0.6671, 0.0559], ["B", "2i", 0.2738, 0.0154, 0.4083], ["B", "2i", 0.3152, 0.5565, 0.5553], ["B", "2i", 0.3211, 0.4516, 0.0542], ["B", "2i", 0.4575, 0.2444, 0.4047], ["B", "2i", 0.4921, 0.7469, 0.9766], ["B", "2i", 0.4969, 0.6484, 0.767], ["O", "2i", 0.001, 0.738, 0.9773], ["O", "2i", 0.0132, 0.7803, 0.3209], ["O", "2i", 0.0135, 0.7627, 0.5167], ["O", "2i", 0.048, 0.105, 0.8542], ["O", "2i", 0.0989, 0.8361, 0.7466], ["O", "2i", 0.1712, 0.7065, 0.176], ["O", "2i", 0.1967, 0.456, 0.469], ["O", "2i", 0.1975, 0.9571, 0.4867], ["O", "2i", 0.2012, 0.5493, 1.0008], ["O", "2i", 0.2123, 0.0745, 0.0496], ["O", "2i", 0.2451, 0.9475, 0.2936], ["O", "2i", 0.3444, 0.558, 0.6754], ["O", "2i", 0.3723, 0.4518, 0.1737], ["O", "2i", 0.3821, 0.3517, 0.9755], ["O", "2i", 0.3841, 0.1433, 0.4566], ["O", "2i", 0.4061, 0.2514, 0.2856], ["O", "2i", 0.408, 0.6577, 0.5134], ["O", "2i", 0.4227, 0.7392, 0.8559], ["O", "2i", 0.4435, 0.8436, 0.0609]], "relaxed_in": "r²SCAN", "before_relaxation": {"source": "a measured one from the Crystallography Open Database", "space_group": "P-1", "cell": {"a": 7.561, "b": 9.224, "c": 11.73, "alpha": 99.04, "beta": 106.59, "gamma": 91.31}, "sites": [["K", "2i", 0.02, 0.456, 0.2416], ["K", "2i", 0.4298, 0.2448, 0.7123], ["H", "2i", 0.052, 0.802, 0.5978], ["H", "2i", 0.079, 0.924, 0.787], ["H", "2i", 0.132, 0.392, 0.492], ["H", "2i", 0.213, 0.815, 0.786], ["H", "2i", 0.247, 0.115, 0.128], ["H", "2i", 0.372, 0.91, 0.037], ["B", "2i", 0.0759, 0.8331, 0.4399], ["B", "2i", 0.0838, 0.1471, 0.9752], ["B", "2i", 0.0959, 0.832, 0.2341], ["B", "2i", 0.1292, 0.6673, 0.0549], ["B", "2i", 0.2737, 0.0156, 0.4072], ["B", "2i", 0.3158, 0.5559, 0.5553], ["B", "2i", 0.3213, 0.4518, 0.0538], ["B", "2i", 0.4564, 0.245, 0.404], ["B", "2i", 0.4912, 0.7461, 0.9766], ["B", "2i", 0.4978, 0.6472, 0.7673], ["O", "2i", 0.0011, 0.7375, 0.9764], ["O", "2i", 0.0133, 0.7795, 0.3205], ["O", "2i", 0.0149, 0.7627, 0.5171], ["O", "2i", 0.0478, 0.1058, 0.855], ["O", "2i", 0.098, 0.8366, 0.7461], ["O", "2i", 0.1715, 0.706, 0.1751], ["O", "2i", 0.1964, 0.4558, 0.4685], ["O", "2i", 0.1979, 0.9575, 0.4859], ["O", "2i", 0.2006, 0.5495, 0.9995], ["O", "2i", 0.2111, 0.0743, 0.05], ["O", "2i", 0.2458, 0.9475, 0.293], ["O", "2i", 0.3447, 0.5566, 0.6748], ["O", "2i", 0.372, 0.4527, 0.1732], ["O", "2i", 0.3816, 0.3515, 0.9745], ["O", "2i", 0.3845, 0.1439, 0.4568], ["O", "2i", 0.406, 0.2526, 0.2855], ["O", "2i", 0.4077, 0.6569, 0.5132], ["O", "2i", 0.4224, 0.738, 0.8561], ["O", "2i", 0.4452, 0.8433, 0.0613]]}}, "values": {"formation_energy_eV_per_atom": -2.23, "energy_above_hull_meV_per_atom": 0, "cohesive_energy_eV_per_atom": 5.79, "band_gap_eV": 6.61, "gap_is_direct": false, "least_direct_gap_eV": 6.64, "density_g_per_cm3": 2.13, "volume_Å3_per_atom": 10.46, "magnetic_order": "none", "dimensions_of_bonding": 3, "is_polar": false, "nearest_neighbours_Å": {"H–O": 0.97, "B–O": 1.34, "K–O": 2.62}, "neighbours": {"K1": "8 O at 2.62 to 3.19 Å [1 more O at 3.46 Å]", "K2": "10 O at 2.82 to 3.50 Å [2 more O at 3.66 to 3.74 Å]", "H1, H2, H3 and H4": "1 O at 0.98 to 1.00 Å, facing 1 O at 1.58 to 1.71 Å (O–H···O 158 to 178°)", "H5": "1 O at 0.97 Å, facing 1 O at 2.06 Å (O–H···O 150°)", "H6": "1 O at 0.97 Å, facing 1 O at 1.86 Å (O–H···O 157°)", "B1, B2, B4, B5, B6, B7, B8 and B9": "3 O at 1.34 to 1.39 Å", "B3 and B10": "4 O at 1.46 to 1.48 Å", "O1, O9, O11 and O15": "2 B at 1.35 to 1.47 Å (118 to 132° apart) and 1 K at 2.84 to 3.07 Å", "O2, O12 and O13": "2 B at 1.34 to 1.47 Å (122 to 124° apart) and 2 K at 2.98 to 3.29 Å", "O3 and O10": "1 H at 0.97 to 1.00 Å and 1 B at 1.36 to 1.37 Å", "O4, O16 and O18": "2 B at 1.35 to 1.48 Å (123 to 124° apart)", "O5": "2 H at 0.98 Å (106° apart) and 1 K at 2.85 Å", "O6": "2 B at 1.34 and 1.47 Å (123° apart) and 2 K at 2.86 and 2.90 Å", "O7 and O19": "1 H at 0.97 to 0.98 Å, 1 B at 1.36 Å and 1 K at 2.62 to 2.82 Å", "O8, O14 and O17": "2 B at 1.38 to 1.39 Å (118 to 119° apart) and 1 K at 3.23 to 3.50 Å"}, "shortest_distances_of_other_pairs_Å": {"K–B": 3.34}, "lowest_mixture_of_other_formulas": [{"formula": "KB5O7(OH)2·H2O", "space_group": "P2_1/c", "share_of_atoms": 0.54, "formation_energy_eV_per_atom": -2.145, "structure_is_from": "the Materials Project"}, {"formula": "KB5O7(OH)2", "space_group": "P2_1/c", "share_of_atoms": 0.46, "formation_energy_eV_per_atom": -2.33, "structure_is_from": "the Materials Project"}], "energy_above_that_mixture_meV_per_atom": 0}, "measured": ["Measured at 100 K: a = 7.561 Å, b = 9.224 Å, c = 11.730 Å, α = 99.04°, β = 106.59° and γ = 91.31° (Gao, Acta Crystallographica E, 2011; COD 2232043). The relaxed volume is 0.2% larger. In the measured cell, the relaxed fractional coordinates put every atom but H within 0.04 Å of its measured place, and every H within 0.13 Å. A measured place of H is often rough, above all where it was found with X-rays, which hardly see H and put it too near the atom that it is bonded to.", "Measured: volume 10.44 Å³/atom (100 K, diffraction)."], "notes_on_the_results": {"notes": ["Through its 3 to 4 O, each B shares corners with 2 to 4 B (B–O–B 118 to 132°). That count leaves out K.", "The relaxed crystal is itself among the listed phases, one from the Materials Project, and the Materials Project or the COD lists a sample in its space group.", "No moments survive from a start with parallel spins.", "The band gap is indirect, from a point near k = (0.33, 0.08, −0.28) to Γ. At their nearest, the two edges' k-points lie 0.29 Å⁻¹ apart. The least direct gap lies at Γ. Here k is in the reciprocal axes of the conventional cell."]}, "run_times": {"relaxation_and_ground_state": ["The learned potential PET-MAD, first guess at the structure, which DFT may not use (74 atoms): 50 s on 4 vCPUs (AMD EPYC).", "r²SCAN single point, 2 runs (74 atoms): 17 s (12 k-points, spin-polarised) and 25 s (60 k-points) on 16 vCPUs (AMD EPYC).", "r²SCAN relaxation (74 atoms, 12 k-points, 7 steps): 19 s on 16 vCPUs (AMD EPYC).", "r²SCAN single point with band energies, 2 runs (74 atoms, 12 k-points): 16 s (bands at 22 k-points) and 57 s (bands at 86 k-points) on 16 vCPUs (AMD EPYC).", "Together these used 39 vCPU-minutes."]}}